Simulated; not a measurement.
{"material": "amorphous SiO₂/largely crystalline HfO₂ with an oxide layer of 75% Ga and 25% Ge", "family": "dipole layers between amorphous silica and largely crystalline hafnia", "design": {"dopant": "Ge", "codopant": "Ga", "share": 75}, "added_cations_1e14_per_cm2": {"Ga": 5.44, "Ge": 1.81}, "method": "Learned potentials made this structure. NEP89 quenched the two films, and PET-MAD relaxed them, and then, with every mass set to 25 u, melted the middle of the stack at 5000 K, held it at 3200 K for 4.5 ps, cooled it to 1400 K in 9 ps and then to 100 K, and relaxed it. r²SCAN at 500 eV (PAW, Γ point, dipole correction) then relaxed it for up to 12 steps, towards 0.12 eV/Å. Atoms tagged 0 stayed where the potentials put them, and those tagged 2 moved as one body. The undoped stacks' and crystalline oxides' values were calculated beforehand in the DFT code, with the same PAW files. A threshold shift is the vacuum step of a blank, which is the same stack with a layer of HfO₂, less this stack's.", "check_against_measurements": "This method missed its check: for six elements, differences between mean shifts were 0.32 V off, where 0.25 was allowed and predicting no change gives 0.44. That supports a large change's direction, and not its size. The other quantities are unchecked. No measured shift was compared for Ga. No measured shift was compared for Ge.", "limits": "There is no silicon channel, gate metal or fixed charge, and the layer was put at the interface by hand. The potentials have no explicit long-range electrostatics. PET-MAD's energies favour large dipoles more than r²SCAN's do, so it probably exaggerates differences between layers. The slab's free faces can set its gap. The melt's height is fixed by an assumed volume for each oxide, which the added thickness mostly repeats.", "note": "This is one small glass. Its step scatters from glass to glass by 0.6 to 1.2 V, depending on the layer, so only the mean of many is a prediction. A state's shares are as the DFT code divides it among the atoms, and another division would give other shares.", "zero_of_the_shifts": "The blank only adds HfO₂ to HfO₂, which should shift nothing, yet its vacuum step lies 0.26 ± 0.05 V from that of the stack with no layer, for an unknown cause. So the zero of these shifts is unsure by about that much, and those from the blank were mostly more negative than the measured ones.", "threshold_shift_of_all_cells_V": {"mean": 0.175, "standard_error": 0.072, "cells": 128, "mean_from_the_stack_with_no_layer": 0.44}, "r2SCAN": {"vacuum_step_hafnia_less_silica_eV": -1.258, "slab_gap_eV": 3.837, "highest_filled_state_shares": {"O": 0.95, "Si": 0.0, "Hf": 0.05, "Ga": 0.0, "Ge": 0.0}, "lowest_empty_state_shares": {"O": 0.56, "Si": 0.02, "Hf": 0.15, "Ga": 0.23, "Ge": 0.04}, "threshold_shift_V": -0.326, "largest_force_left_eV_per_angstrom": 0.096, "dopants": {"Ga": {"effective_coordination_number": 4.05, "oxygen_bond_angstrom": 1.873, "share_of_its_oxygens_on_Si": 0.11, "share_of_its_oxygens_on_Hf": 0.89}, "Ge": {"effective_coordination_number": 4.38, "oxygen_bond_angstrom": 1.802, "share_of_its_oxygens_on_Si": 0.11, "share_of_its_oxygens_on_Hf": 0.89}}, "Si_O_Si_bridges": 44, "oxygens_on_one_Si": 8, "O_O_bonds": 0}, "structure_from_the_learned_potentials": {"cell_angstrom": [10.5, 10.5, 29.0], "elements": "O O Si O O O O Si O O O Si O O O Si O Si Si O O O O O O O Si O Si Si O O O Si O O Si O Si O Si O O O O Si O O Si O Si O O O O Si O O Si O O Si Si O O Si Si O Si Si O O O Hf O Hf O Hf Hf Hf Hf Hf O O O O O Hf O O O O O O O Hf O Hf O Hf O Hf O O Hf O Hf O Hf O O O Hf O O O O Hf O O O O O Hf O Hf Hf O O O Hf O Hf O O O O Hf O Hf O O O O Ga Ga Ga O O Ga O O O Ge O O Ga O O O Ga Ge O O O", "tags": "011101100111100111110100110110010101000001100110000011000111101100001101111222121222221211121211222122211122121111222122121211211211111122222121111111111111111111111", "positions_angstrom": [[8.967, 6.445, 8.357], [10.053, 10.218, 12.747], [2.071, 2.331, 16.165], [5.037, 6.809, 9.889], [9.405, 0.626, 8.243], [8.695, 6.426, 12.586], [9.299, 4.889, 10.493], [9.169, 3.607, 6.488], [5.308, 5.463, 5.529], [5.465, 3.387, 13.607], [7.862, 8.972, 12.376], [7.646, 7.471, 11.948], [3.743, 7.728, 11.885], [7.286, 8.563, 8.121], [1.901, 3.538, 7.77], [0.88, 0.218, 11.973], [8.519, 0.35, 10.672], [2.017, 4.354, 9.135], [9.683, 10.398, 9.634], [2.957, 9.41, 9.89], [4.008, 9.13, 7.61], [3.601, 4.721, 9.317], [6.119, 5.39, 7.962], [0.86, 5.498, 9.03], [4.716, 10.31, 11.569], [7.62, 0.956, 13.081], [3.455, 10.267, 8.605], [7.406, 4.192, 12.089], [3.423, 9.269, 11.439], [6.698, 5.622, 6.41], [3.082, 10.198, 5.448], [0.59, 0.225, 10.362], [2.336, 0.606, 7.781], [8.512, 10.432, 12.244], [7.866, 4.524, 6.063], [1.077, 1.756, 12.431], [9.377, 0.523, 6.616], [7.292, 7.122, 6.054], [1.704, 3.716, 6.167], [3.676, 7.601, 5.314], [1.979, 0.696, 6.187], [2.149, 9.77, 12.327], [6.139, 7.131, 12.448], [3.804, 6.419, 7.494], [4.608, 0.813, 9.128], [2.069, 2.815, 11.694], [5.74, 2.424, 11.09], [8.884, 2.026, 6.164], [8.414, 7.812, 9.031], [9.402, 3.874, 8.073], [4.685, 5.792, 8.685], [0.396, 0.261, 6.039], [1.474, 3.438, 10.339], [7.714, 9.262, 14.979], [2.661, 4.949, 5.605], [9.754, 5.168, 8.978], [0.123, 4.007, 5.806], [9.972, 4.228, 13.006], [5.854, 3.732, 12.093], [4.89, 5.008, 11.688], [7.665, 7.339, 10.362], [7.172, 8.71, 6.487], [8.87, 4.873, 12.042], [3.289, 1.903, 11.2], [8.358, 9.813, 6.118], [4.127, 9.036, 5.993], [3.829, 6.07, 5.911], [2.122, 2.226, 5.611], [4.898, 6.623, 11.501], [4.674, 1.251, 10.728], [5.762, 9.239, 5.821], [9.643, 8.793, 9.376], [2.318, 3.962, 12.774], [1.04, 4.358, 14.222], [2.142, 2.279, 17.799], [3.808, 9.414, 22.151], [0.307, 5.532, 23.631], [2.055, 1.577, 23.254], [6.055, 7.735, 15.441], [7.304, 4.17, 22.161], [3.819, 3.32, 18.368], [2.057, 6.829, 23.259], [9.046, 5.58, 21.679], [7.308, 7.978, 23.686], [9.044, 0.329, 21.668], [0.306, 7.975, 23.682], [5.387, 7.262, 19.135], [0.306, 4.166, 22.156], [7.964, 6.71, 19.175], [9.121, 9.178, 18.392], [7.244, 5.985, 15.726], [5.559, 8.299, 21.87], [4.91, 4.396, 16.912], [2.055, 5.579, 21.676], [0.354, 4.325, 20.095], [3.413, 5.819, 16.103], [7.304, 2.725, 23.683], [7.306, 9.416, 22.151], [9.053, 3.053, 21.867], [9.062, 5.102, 19.465], [9.055, 8.299, 21.867], [0.305, 9.415, 22.152], [7.301, 0.283, 23.625], [0.433, 9.602, 20.053], [0.552, 8.406, 18.352], [8.906, 0.82, 17.138], [9.052, 1.579, 23.253], [5.554, 3.053, 21.87], [1.866, 0.729, 19.556], [5.558, 5.582, 21.677], [3.924, 9.658, 20.003], [0.093, 1.576, 19.411], [3.645, 8.51, 18.271], [2.615, 3.758, 15.546], [3.808, 0.28, 23.624], [2.058, 3.05, 21.864], [0.306, 2.723, 23.676], [8.966, 0.466, 19.44], [5.553, 0.33, 21.666], [3.807, 7.974, 23.681], [7.264, 1.444, 19.512], [2.056, 8.3, 21.867], [7.149, 4.418, 19.991], [5.558, 6.829, 23.264], [2.022, 6.183, 14.552], [6.092, 4.148, 15.29], [5.554, 1.576, 23.254], [2.058, 9.865, 18.047], [3.681, 1.833, 19.85], [0.298, 0.282, 23.624], [5.404, 0.667, 19.487], [0.061, 6.483, 18.82], [1.82, 5.649, 19.548], [6.036, 1.615, 15.473], [2.579, 4.97, 17.855], [9.179, 4.083, 17.69], [7.303, 5.533, 23.641], [9.055, 6.83, 23.263], [3.803, 2.722, 23.683], [3.806, 4.166, 22.158], [2.053, 0.327, 21.671], [2.334, 7.532, 19.436], [3.806, 5.532, 23.633], [8.094, 3.493, 15.47], [5.701, 5.583, 19.837], [8.674, 9.481, 16.536], [6.679, 0.23, 14.423], [7.05, 8.397, 17.136], [5.064, 1.903, 17.747], [9.262, 2.478, 16.539], [4.987, 5.925, 14.785], [4.547, 7.478, 16.696], [3.093, 1.135, 15.706], [7.01, 8.079, 18.848], [2.077, 7.428, 16.903], [7.032, 9.464, 19.919], [0.807, 7.218, 15.555], [10.308, 8.544, 16.29], [4.938, 10.043, 17.703], [5.168, 9.725, 15.048], [8.76, 5.133, 16.167], [4.754, 0.689, 16.291], [0.494, 2.53, 15.626], [10.328, 5.637, 15.492], [3.995, 4.644, 19.947]]}, "structure_after_r2SCAN": {"cell_angstrom": [10.5, 10.5, 29.0], "elements": "O O Si O O O O Si O O O Si O O O Si O Si Si O O O O O O O Si O Si Si O O O Si O O Si O Si O Si O O O O Si O O Si O Si O O O O Si O O Si O O Si Si O O Si Si O Si Si O O O Hf O Hf O Hf Hf Hf Hf Hf O O O O O Hf O O O O O O O Hf O Hf O Hf O Hf O O Hf O Hf O Hf O O O Hf O O O O Hf O O O O O Hf O Hf Hf O O O Hf O Hf O O O O Hf O Hf O O O O Ga Ga Ga O O Ga O O O Ge O O Ga O O O Ga Ge O O O", "tags": "011101100111100111110100110110010101000001100110000011000111101100001101111222121222221211121211222122211122121111222122121211211211111122222121111111111111111111111", "positions_angstrom": [[8.967, 6.445, 8.357], [10.013, 10.336, 12.824], [1.823, 2.041, 16.268], [5.04, 6.794, 9.897], [9.405, 0.626, 8.243], [8.678, 6.33, 12.59], [9.306, 4.855, 10.489], [9.169, 3.607, 6.488], [5.308, 5.463, 5.529], [5.444, 3.289, 13.588], [7.984, 8.861, 12.477], [7.654, 7.41, 11.972], [3.723, 7.724, 11.873], [7.286, 8.563, 8.121], [1.901, 3.538, 7.77], [0.841, 0.259, 12.01], [8.45, 0.289, 10.731], [2.016, 4.352, 9.14], [9.628, 10.412, 9.663], [2.929, 9.418, 9.884], [4.008, 9.13, 7.61], [3.598, 4.725, 9.314], [6.119, 5.39, 7.962], [0.86, 5.498, 9.03], [4.673, 10.304, 11.578], [7.461, 0.778, 13.2], [3.455, 10.267, 8.605], [7.365, 4.154, 12.037], [3.381, 9.267, 11.438], [6.698, 5.622, 6.41], [3.082, 10.198, 5.448], [0.517, 0.284, 10.409], [2.336, 0.606, 7.781], [8.456, 10.385, 12.32], [7.866, 4.524, 6.063], [1.116, 1.782, 12.487], [9.377, 0.523, 6.616], [7.292, 7.122, 6.054], [1.704, 3.716, 6.167], [3.676, 7.601, 5.314], [1.979, 0.696, 6.187], [2.096, 9.771, 12.31], [6.128, 7.103, 12.445], [3.804, 6.419, 7.494], [4.608, 0.813, 9.128], [2.09, 2.849, 11.726], [5.745, 2.401, 11.065], [8.884, 2.026, 6.164], [8.414, 7.812, 9.031], [9.402, 3.874, 8.073], [4.685, 5.792, 8.685], [0.396, 0.261, 6.039], [1.49, 3.447, 10.36], [7.486, 9.042, 15.122], [2.661, 4.949, 5.605], [9.754, 5.168, 8.978], [0.123, 4.007, 5.806], [9.884, 4.069, 13.001], [5.822, 3.696, 12.087], [4.858, 4.988, 11.714], [7.676, 7.35, 10.377], [7.172, 8.71, 6.487], [8.841, 4.793, 12.028], [3.302, 1.932, 11.224], [8.358, 9.813, 6.118], [4.127, 9.036, 5.993], [3.829, 6.07, 5.911], [2.122, 2.226, 5.611], [4.88, 6.606, 11.506], [4.664, 1.242, 10.732], [5.762, 9.239, 5.821], [9.633, 8.807, 9.38], [2.274, 3.992, 12.825], [0.914, 4.132, 14.265], [1.905, 2.022, 17.904], [3.534, 9.131, 22.312], [0.032, 5.25, 23.792], [1.781, 1.295, 23.416], [5.834, 7.488, 15.603], [7.029, 3.887, 22.322], [3.577, 3.045, 18.477], [1.782, 6.547, 23.42], [8.772, 5.297, 21.84], [7.034, 7.695, 23.847], [8.77, 0.046, 21.829], [0.032, 7.693, 23.843], [5.124, 6.978, 19.286], [0.032, 3.884, 22.318], [7.709, 6.434, 19.337], [8.872, 8.92, 18.541], [7.035, 5.717, 15.869], [5.285, 8.017, 22.031], [4.667, 4.107, 17.005], [1.781, 5.296, 21.837], [0.087, 4.057, 20.256], [3.216, 5.564, 16.24], [7.029, 2.442, 23.845], [7.031, 9.133, 22.312], [8.778, 2.771, 22.028], [8.81, 4.822, 19.61], [8.781, 8.017, 22.028], [0.031, 9.132, 22.314], [7.026, 0.0, 23.786], [0.161, 9.314, 20.217], [0.289, 8.122, 18.512], [8.653, 0.563, 17.28], [8.777, 1.296, 23.414], [5.28, 2.77, 22.031], [1.627, 0.438, 19.722], [5.283, 5.299, 21.839], [3.646, 9.389, 20.156], [-0.143, 1.294, 19.584], [3.379, 8.236, 18.416], [2.391, 3.457, 15.63], [3.533, -0.003, 23.785], [1.783, 2.767, 22.026], [0.032, 2.44, 23.838], [8.723, 0.191, 19.6], [5.279, 0.047, 21.827], [3.532, 7.692, 23.843], [7.005, 1.15, 19.678], [1.782, 8.017, 22.028], [6.887, 4.144, 20.148], [5.283, 6.546, 23.425], [1.83, 5.947, 14.707], [5.894, 3.89, 15.387], [5.28, 1.293, 23.415], [1.787, 9.584, 18.21], [3.429, 1.564, 19.983], [0.024, -0.0, 23.785], [5.147, 0.389, 19.634], [-0.193, 6.197, 18.963], [1.572, 5.36, 19.69], [5.745, 1.414, 15.523], [2.35, 4.709, 17.984], [8.944, 3.818, 17.823], [7.028, 5.25, 23.802], [8.78, 6.547, 23.424], [3.528, 2.439, 23.845], [3.532, 3.884, 22.319], [1.779, 0.044, 21.832], [2.073, 7.24, 19.594], [3.532, 5.249, 23.794], [7.888, 3.226, 15.579], [5.439, 5.3, 19.994], [8.44, 9.219, 16.686], [6.486, 0.021, 14.521], [6.816, 8.116, 17.288], [4.835, 1.617, 17.878], [9.048, 2.208, 16.66], [4.789, 5.691, 14.918], [4.312, 7.221, 16.835], [2.856, 0.843, 15.835], [6.746, 7.79, 19.001], [1.842, 7.173, 17.068], [6.764, 9.17, 20.078], [0.579, 6.919, 15.73], [10.043, 8.223, 16.456], [4.675, 9.764, 17.842], [4.975, 9.488, 15.189], [8.56, 4.856, 16.28], [4.527, 0.425, 16.408], [0.256, 2.223, 15.736], [10.129, 5.33, 15.577], [3.731, 4.356, 20.092]]}, "run_times": ["melt and quench of 2 cells with the learned potential PET-MAD, 64 runs (165 atoms): 2,608 to 5,691 s each on 4 vCPUs (AMD EPYC, Intel Xeon).", "r²SCAN relaxation, 128 runs (165 atoms): 103 to 816 s each on 16 vCPUs (AMD EPYC, Intel Xeon).", "HSE06 single point, 4 runs (165 atoms): 396 to 759 s each on 16 vCPUs (AMD EPYC)."]}